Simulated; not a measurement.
{"formula": "Hf5CoAs3", "space_group": "Pnma", "property": "magnetic ground state among collinear orders", "method": {"name": "r²SCAN", "program": "dft", "known_error": "On metals of V to Ni other than oxides and halides in our tests, it told rightly whether a magnet has a net moment or is an antiferromagnet in 82 of 96, made strong magnets' net moments 14% too large on average, and gave moments to 13 of 22 that have no magnetic order. Its competing phases and elements may have used any of our builds. Put on one zero, their energies agreed within 0.13 meV per atom in nine of ten, but about one magnetic run in fifty ended in another state."}, "notes": ["The moments are spins alone, and a site's is that within a sphere whose radius is about 0.4 of its atom's shortest bond.", "The values with spin–orbit coupling rest on a further run, with no atom moved and the spins started along c. All the others leave it out.", "Plain r²SCAN's moments in the antiferromagnetic metals that we tested were about right where the measured ones are large, but 1 to 2 μB too high where those are about 2 μB or less. Plain r²SCAN also gives moments, small or large, to many metals that have no magnetic order."], "caution": "Some of these results are doubtful; see the notes after them.", "values": {"magnetic_order": "antiferromagnetic", "kind_of_order_is_decided_in_this_method": false, "net_moment_μB_per_formula_unit": 0.0, "site_moments_μB": {"Co": [0.37, -0.37]}, "with_spin_orbit": {"sizes_of_spin_moments_μB": {"Co": 0.33}}, "without_it_on_the_same_k_points": {"sizes_of_spin_moments_μB": {"Co": 0.37}}, "list_of_orders": [{"order": "the ground state's order (spins opposed in all of the Co–Co pairs at 3.66 Å and half at 4.60 Å)", "energy_meV_per_magnetic_atom": -0.9}, {"order": "no moments", "energy_meV_per_magnetic_atom": 0}]}, "structure": {"cell": {"a": 17.337, "b": 3.662, "c": 10.414}, "sites": [["Hf", "4c", 0.022, 0.25, 0.12], ["Hf", "4c", 0.1308, 0.25, 0.8157], ["Hf", "4c", 0.2233, 0.25, 0.4845], ["Hf", "4c", 0.3322, 0.25, 0.7581], ["Hf", "4c", 0.4237, 0.25, 0.0568], ["Co", "4c", 0.0922, 0.25, 0.3674], ["As", "4c", 0.282, 0.25, 0.1857], ["As", "4c", 0.3807, 0.25, 0.5093], ["As", "4c", 0.4917, 0.25, 0.8115]], "relaxed_in": "r²SCAN", "starting_structure": "a calculated one from the Materials Project"}, "ground_state": {"method": "r²SCAN", "program": "dft", "energy_above_hull_meV_per_atom": 0}, "notes_on_the_results": {"notes": ["By their coarse meshes of k-points, the list's energies can be several meV off.", "The magnetic order is undecided, since the lowest states are too close to rank with confidence. The values are for one of them. Spins are opposed in all of the Co–Co pairs at 3.66 Å and in half at 4.60 Å. The spins form (010) layers 1.8 Å apart, two up and two down. DFT often gives a metal weak moments that the real one lacks, so this one's may not be real.", "This is the lowest state found from ten collinear starts. The list's distances and energies, per Co, are from rougher runs with fewer k-points, on the structure relaxed from parallel spins. With the full k-points, and relaxed only where that promised a gain, this state lies 1.0 meV per Co below the state without moments. Relaxing this order promised next to no gain, so its structure is the one to which the parallel start relaxed."]}}